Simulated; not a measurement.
{"subject": "Diffusion of H along the Σ5 (001) twist boundary of W (bcc)", "series": ["Solutes and the host's own atoms diffusing along the Σ5 (001) twist boundary of W (bcc), in which the moving element changes", "Diffusion of H along grain boundaries of W (bcc), in which the boundary changes", "Diffusion of H along the Σ5 (001) twist boundary of metals, in which the host changes"], "method": "Plane-wave PAW r²SCAN, at a cutoff of 510 eV, with no spin–orbit coupling, zero-point energy, tunnelling or entropy. The periodic cell has 164 sites and one defect, 10.0 Å from its images. Its size is fixed, as are the atoms at its second boundary, 13.9 Å away on one side and 12.6 Å on the other side. The perfect crystal's cell has 128 sites, and meshes that are about as dense. A learned potential proposed the defect's forms and the hops between them, some of several atoms at once, within about 4.5 Å of the boundary. An optimiser of ours then relaxed on r²SCAN's forces the forms that might be lowest, and the forms and saddles of the lowest routes, aiming at 0.03 eV/Å, on 4 k-points and with a Gaussian smearing of 0.25 eV. Those runs had no spin. Hops in which atoms pass from site to site in a ring round the cell were left out. Each relaxed hop was traced from end to end, in steps that move no atom by more than about 0.7 Å, so a short one may have no points but its ends and its top. No frequencies were calculated. Each energy is a single point on 23 k-points, with a search for lower electronic states, extrapolated from a smearing of 0.15 eV. There the program solves a few k-points and interpolates to the rest, and the search's trials take a coarser mesh. The other methods are such single points on r²SCAN's deciding structures, on 23 k-points, scaled to their own volume of W: PBEsol (480 eV, lengths × 0.9952) and RPBE (480 eV, lengths × 1.0091). Lengths, charges and moments are r²SCAN's. A route is a chain of hops that carries H on without end, at least partly along the named direction, and its migration barrier is its highest point over that defect's lowest form. Each activation energy counts from the lowest state in its own cell, so where the boundary binds the mover it can have a higher one than the crystal and still carry more. An activation energy adds the cost of forming that defect from the lowest state of H in the same cell, with the host's atoms taken from or given to the perfect crystal. H was made to travel only as an interstitial.", "known_errors": "In random cases without a gap, a second search, twice as hard and on another potential, changed the easiest direction's value by 0.03 eV on average (2% of the mean value), and by over 0.1 eV in 4 of 32, and the other direction's by 0.02 eV on average (1% of the mean value), and by over 0.1 eV in 3 of 32. In tests, mostly of metals' grain boundaries, a new search in a cell of about twice the area changed the easiest direction's value by 0.15 eV on average (8% of the mean value), and by over 0.1 eV in 7 of 12, and the other direction's by 0.13 eV on average (6% of the mean value), and by over 0.1 eV in 3 of 11. One ordered boundary or interface at 0 K isn't a real one, which is more disordered and has many routes.", "lab_check": "This sort missed its lab check, of activation energies in metals. Differences between guests in one metal were off by 0.41 eV, or 148% of their measured size. Differences between metals' self-diffusion were off by 0.50 eV, or 54% of their measured size. Most guests' measurements are of the triple product, which includes segregation, and were compared with the route's top over the guest in the perfect crystal. The median of three of our higher-energy boundaries stood for a polycrystal. Each was taken in its easiest direction, though a real polycrystal needs the harder ones too.", "clean_boundary": {"method": "r²SCAN", "crystal": "bcc", "sigma": 5, "disorientation_deg": 36.87, "energy_J_m2": 3.017, "excess_volume_A": 0.27, "work_of_separation_J_m2": 5.6, "roomiest_hole_radius_A": 2.18, "roomiest_hole_radius_in_the_bulk_A": 1.77, "repeat_in_coincidence_cells": 1, "found_by": "A search of 3,122 trials on interatomic potentials, ranked by the learned PET-MAD, varied the grains' slide, the boundary's number of atoms and its repeat, at the crystal's composition. r²SCAN relaxed the lowest candidates, and this is the lowest of those that ended soundly, or the simplest that ties with it. Another form lies within 3% of its energy."}, "in_the_perfect_crystal": [{"defect": "H on a site", "searched": {"PET-MAD": {"starts": 7, "forms": 2}, "r²SCAN": {"forms": 2}}, "forms": [{"form": "A", "H": {"neighbours_A": {"W": [1.87, 2.23, 2.26, 2.26, 2.28]}, "next_atom_beyond_those_A": 3.38, "Voronoi_volume_A3": 13.8, "from_the_nearest_W_site_A": 1.29, "Bader_charge_e": -0.4}, "over_the_lowest_form_eV": {"r²SCAN": 0.0}}], "lowest_form_over_the_lowest_state_of_H_here_eV": {"r²SCAN": 2.3, "PBEsol": 2.12, "RPBE": 2.0}}, {"defect": "H as an interstitial", "searched": {"PET-MAD": {"starts": 18, "forms": 1, "paths": 11}, "r²SCAN": {"forms": 1, "paths": 1}}, "forms": [{"form": "A", "H": {"neighbours_A": {"W": [1.83, 1.83, 1.84, 1.84]}, "next_atom_beyond_those_A": 2.86, "Voronoi_volume_A3": 8.8, "Bader_charge_e": -0.59}, "over_the_lowest_form_eV": {"r²SCAN": 0.0}}], "lowest_form_over_the_lowest_state_of_H_here_eV": {"r²SCAN": 0.0, "PBEsol": 0.0, "RPBE": 0.0}, "main_hops": [{"hop": 1, "between_forms": ["A", "A"], "atoms_that_move_A": [["H", 1.11]], "H_at_the_top": {"neighbours_A": {"W": [1.77, 1.77, 1.79]}, "next_atom_beyond_those_A": 2.31, "Voronoi_volume_A3": 8.9, "Bader_charge_e": -0.57}, "top_over_its_two_ends_eV": {"r²SCAN": [0.22, 0.22]}, "top_over_the_lowest_form_eV": {"r²SCAN": 0.22}}], "lowest_route_in_any_direction": {"hops_in_a_repeat": 4, "repeat_A": 3.17, "highest_hop": 1, "migration_barrier_eV": {"r²SCAN": 0.22, "PBEsol": 0.21, "RPBE": 0.2}}}], "at_the_boundary": [{"defect": "H on a site", "searched": {"PET-MAD": {"starts": 42, "forms": 29}, "r²SCAN": {"forms": 4}}, "forms": [{"form": "A", "H": {"height_A": 0.58, "neighbours_A": {"W": [1.9, 1.94, 2.06]}, "next_atom_beyond_those_A": 2.63, "Voronoi_volume_A3": 14.6, "from_the_nearest_W_site_A": 1.68, "Bader_charge_e": -0.5}, "over_the_lowest_form_eV": {"r²SCAN": 0.0}}, {"form": "B", "H": {"height_A": 1.18, "neighbours_A": {"W": [1.95, 1.98, 2.1, 2.17]}, "next_atom_beyond_those_A": 3.06, "Voronoi_volume_A3": 13.8, "from_the_nearest_W_site_A": 1.49, "Bader_charge_e": -0.45}, "over_the_lowest_form_eV": {"r²SCAN": 0.1}}], "lowest_form_over_the_lowest_state_of_H_here_eV": {"r²SCAN": 1.81, "PBEsol": 2.02, "RPBE": 1.73}}, {"defect": "H as an interstitial", "searched": {"PET-MAD": {"starts": 224, "forms": 115, "paths": 869}, "r²SCAN": {"forms": 18, "paths": 7, "further_tops_looked_at": 25}}, "forms": [{"form": "A", "H": {"height_A": 1.6, "neighbours_A": {"W": [2.06, 2.06, 2.1, 2.1, 2.19, 2.24]}, "next_atom_beyond_those_A": 3.36, "Voronoi_volume_A3": 9.9, "Bader_charge_e": -0.47}, "over_the_lowest_form_eV": {"r²SCAN": 0.0}}, {"form": "B", "H": {"height_A": 0.21, "neighbours_A": {"W": [1.97, 2.05, 2.07, 2.25, 2.26]}, "next_atom_beyond_those_A": 2.61, "Voronoi_volume_A3": 10.5, "Bader_charge_e": -0.45}, "over_the_lowest_form_eV": {"r²SCAN": 0.0}}, {"form": "C", "H": {"height_A": 0.24, "neighbours_A": {"W": [1.95, 1.97, 2.21, 2.24]}, "next_atom_beyond_those_A": 2.53, "Voronoi_volume_A3": 10.9, "Bader_charge_e": -0.43}, "over_the_lowest_form_eV": {"r²SCAN": 0.02}}, {"form": "D", "H": {"height_A": 0.26, "neighbours_A": {"W": [1.94, 1.97, 2.15, 2.32]}, "next_atom_beyond_those_A": 2.54, "Voronoi_volume_A3": 10.9, "Bader_charge_e": -0.43}, "over_the_lowest_form_eV": {"r²SCAN": 0.02}}, {"form": "E", "H": {"height_A": 0.36, "neighbours_A": {"W": [1.9, 1.92, 1.94, 2.03]}, "next_atom_beyond_those_A": 2.92, "Voronoi_volume_A3": 11.1, "Bader_charge_e": -0.54}, "over_the_lowest_form_eV": {"r²SCAN": 0.1}}, {"form": "F", "H": {"height_A": 0.36, "neighbours_A": {"W": [1.9, 1.92, 1.93, 2.03]}, "next_atom_beyond_those_A": 2.91, "Voronoi_volume_A3": 11.1, "Bader_charge_e": -0.54}, "over_the_lowest_form_eV": {"r²SCAN": 0.1}}, {"form": "G", "H": {"height_A": 0.48, "neighbours_A": {"W": [1.96, 1.97, 2.11, 2.11]}, "next_atom_beyond_those_A": 2.57, "Voronoi_volume_A3": 10.2, "Bader_charge_e": -0.47}, "over_the_lowest_form_eV": {"r²SCAN": 0.18}}], "lowest_form_over_the_lowest_state_of_H_here_eV": {"r²SCAN": 0.0, "PBEsol": 0.0, "RPBE": 0.0}, "main_hops": [{"hop": 1, "between_forms": ["F", "D"], "atoms_that_move_A": [["H", 1.75]], "H_at_the_top": {"height_A": 0.2, "neighbours_A": {"W": [1.86, 1.87, 1.97]}, "next_atom_beyond_those_A": 2.51, "Voronoi_volume_A3": 11.1, "Bader_charge_e": -0.47}, "top_over_its_two_ends_eV": {"r²SCAN": [0.15, 0.23]}, "top_over_the_lowest_form_eV": {"r²SCAN": 0.25}}, {"hop": 2, "between_forms": ["E", "D"], "atoms_that_move_A": [["H", 1.69]], "H_at_the_top": {"height_A": 0.2, "neighbours_A": {"W": [1.86, 1.87, 1.95]}, "next_atom_beyond_those_A": 2.52, "Voronoi_volume_A3": 11.1, "Bader_charge_e": -0.47}, "top_over_its_two_ends_eV": {"r²SCAN": [0.16, 0.24]}, "top_over_the_lowest_form_eV": {"r²SCAN": 0.26}}, {"hop": 3, "between_forms": ["G", "E"], "atoms_that_move_A": [["H", 2.09]], "H_at_the_top": {"height_A": 0.59, "neighbours_A": {"W": [1.8, 1.81, 1.83]}, "next_atom_beyond_those_A": 2.77, "Voronoi_volume_A3": 11.1, "Bader_charge_e": -0.52}, "top_over_its_two_ends_eV": {"r²SCAN": [0.21, 0.29]}, "top_over_the_lowest_form_eV": {"r²SCAN": 0.39}}, {"hop": 4, "between_forms": ["G", "F"], "atoms_that_move_A": [["H", 2.1]], "H_at_the_top": {"height_A": 0.59, "neighbours_A": {"W": [1.8, 1.81, 1.82]}, "next_atom_beyond_those_A": 2.77, "Voronoi_volume_A3": 11.1, "Bader_charge_e": -0.52}, "top_over_its_two_ends_eV": {"r²SCAN": [0.22, 0.3]}, "top_over_the_lowest_form_eV": {"r²SCAN": 0.4}}], "lowest_route_along_[310]": {"hops_in_a_repeat": 4, "repeat_A": {"[310]": 5.01, "[-130]": 5.01}, "highest_hop": 4, "migration_barrier_eV": {"r²SCAN": 0.4, "PBEsol": 0.5, "RPBE": 0.39}}, "lowest_route_along_[-130]": {"hops_in_a_repeat": 4, "repeat_A": {"[310]": 5.01, "[-130]": 5.01}, "highest_hop": 4, "migration_barrier_eV": {"r²SCAN": 0.4, "PBEsol": 0.5, "RPBE": 0.39}}}], "result": {"in the perfect crystal": {"carried_in_r²SCAN_by": "H as an interstitial", "activation_energy_eV": {"r²SCAN": 0.22, "PBEsol": 0.21, "RPBE": 0.2}}, "along [310]": {"carried_in_r²SCAN_by": "H as an interstitial", "activation_energy_eV": {"r²SCAN": 0.4, "PBEsol": 0.5, "RPBE": 0.39}}, "along [-130]": {"carried_in_r²SCAN_by": "H as an interstitial", "activation_energy_eV": {"r²SCAN": 0.4, "PBEsol": 0.5, "RPBE": 0.39}}, "segregation_energy_eV_negative_if_bound": {"r²SCAN": -1.09, "PBEsol": -1.16, "RPBE": -1.04}, "easiest_top_over_the_lowest_state_in_the_perfect_crystal_eV": {"r²SCAN": -0.69, "PBEsol": -0.66, "RPBE": -0.65}, "easiest_direction_less_the_perfect_crystal_eV": {"r²SCAN": 0.18, "PBEsol": 0.29, "RPBE": 0.19}, "agreement": "The methods agree on the sign. In r²SCAN, PBEsol and RPBE the activation energy is higher along the boundary. They span 0.11 eV, or 38% of the largest.", "with_the_segregation_energy_counted": {"about": "That difference plus the segregation energy is the change in the activation energy of the flux of H, while it's dilute and in equilibrium with the perfect crystal. A strongly bound one soon fills its sites, and then gains less.", "easiest_direction_less_the_perfect_crystal_eV": {"r²SCAN": -0.91, "PBEsol": -0.87, "RPBE": -0.85}, "agreement": "The methods agree on the sign. In r²SCAN, PBEsol and RPBE that flux has a lower activation energy along the boundary. They span 0.06 eV, or 7% of the largest."}, "log10_rates": {"about": "The common logarithm of (kT/h) exp(−E/kT), per second, with that activation energy as E. The prefactor is assumed, and entropies and correlation are left out, so it may be off by a few powers of ten.", "at_100_C": {"easiest direction": {"r²SCAN": 7.5, "PBEsol": 6.1, "RPBE": 7.6, "spread": 1.5}, "perfect crystal": {"r²SCAN": 9.9, "PBEsol": 10.1, "RPBE": 10.2, "spread": 0.3}}, "at_400_C": {"easiest direction": {"r²SCAN": 10.2, "PBEsol": 9.4, "RPBE": 10.2, "spread": 0.8}, "perfect crystal": {"r²SCAN": 11.5, "PBEsol": 11.6, "RPBE": 11.6, "spread": 0.1}}}}, "structures": {"of": "H as an interstitial, at the boundary, relaxed in r²SCAN", "cell_A": [[10.0212, 0.0, 0.0], [0.0, 10.0212, 0.0], [-1.0159, -0.998, 26.5271]], "boundary_at_z_A": 13.26, "symbols": "W W W W W W W W W W W W W W W W W W W W W W W W W W W W W W W W W W W W W W W W W W W W W W W W W W W W W W W W W W W W W W W W W W W W W W W W W W W W W W W W W W W W W W W W W W W W W W W W W W W W W W W W W W W W W W W W W W W W W W W W W W W W W W W W W W W W W W W W W W W W W W W W W W W W W W W W W W W W W W W W W W W W H", "lowest_form_A": [[3.92, 2.61, 0.4], [5.11, -0.62, 0.41], [2.42, -0.07, 0.87], [6.6, 2.07, 0.87], [4.51, -4.01, 0.87], [4.86, 0.54, 24.97], [2.14, -0.53, 24.98], [2.71, -3.55, 25.26], [4.3, 3.55, 25.27], [6.58, -1.28, 25.9], [5.44, -3.73, 25.91], [8.94, 7.62, 0.4], [10.12, 4.39, 0.41], [7.43, 4.94, 0.87], [11.61, 7.08, 0.87], [9.52, 1.0, 0.87], [9.87, 5.56, 24.97], [7.15, 4.48, 24.98], [7.72, 1.46, 25.26], [9.31, 8.56, 25.27], [11.58, 3.73, 25.9], [10.45, 1.28, 25.91], [7.51, -0.05, 2.29], [6.53, -2.96, 2.29], [3.54, -2.0, 2.36], [5.49, 4.0, 2.37], [4.51, 1.0, 2.44], [5.52, -1.0, 3.88], [3.5, 3.0, 3.89], [4.51, -4.01, 3.93], [6.53, 2.0, 3.94], [2.49, 0.0, 3.94], [7.52, -0.01, 5.49], [3.51, -2.01, 5.5], [6.51, -3.0, 5.51], [5.51, 4.01, 5.51], [4.51, 1.0, 5.53], [5.51, -1.0, 7.06], [4.51, -4.01, 7.08], [6.52, 2.0, 7.09], [3.51, 3.0, 7.08], [2.5, 0.0, 7.1], [7.53, -0.0, 8.65], [3.49, -2.0, 8.64], [0.5, -1.01, 8.66], [6.52, -3.0, 8.7], [4.51, 1.0, 8.7], [5.51, -1.0, 10.15], [4.54, -4.0, 10.23], [6.48, 2.0, 10.23], [3.5, 2.96, 10.29], [2.51, 0.05, 10.29], [0.5, -1.0, 11.72], [3.42, -2.07, 11.73], [7.6, 0.06, 11.72], [4.93, 0.6, 12.22], [6.1, -2.61, 12.2], [3.58, 2.74, 13.26], [2.42, 0.27, 13.25], [4.71, -4.55, 13.85], [6.3, 2.55, 13.86], [6.86, -0.46, 14.16], [4.15, -1.54, 14.16], [4.9, 0.61, 15.52], [6.11, -2.61, 15.53], [1.96, -0.55, 15.68], [4.04, 3.57, 15.68], [3.0, -3.5, 15.69], [6.98, -0.5, 17.19], [5.01, -4.5, 17.2], [6.01, 2.5, 17.2], [3.0, 1.51, 17.2], [4.03, -1.5, 17.2], [5.0, 0.51, 18.76], [6.01, -2.5, 18.77], [4.0, 3.51, 18.79], [3.0, -3.5, 18.79], [2.0, -0.5, 18.79], [1.0, -2.5, 20.34], [7.0, -0.49, 20.34], [5.0, -4.51, 20.34], [3.0, 1.51, 20.36], [4.01, -1.5, 20.36], [6.0, -2.5, 21.93], [4.97, 0.5, 21.93], [3.0, -3.49, 21.94], [4.0, 3.5, 21.94], [2.03, -0.49, 21.94], [1.0, -2.5, 23.44], [4.97, -4.56, 23.45], [7.04, -0.45, 23.45], [2.89, 1.62, 23.6], [4.1, -1.61, 23.6], [12.52, 4.96, 2.29], [11.54, 2.05, 2.29], [8.55, 3.01, 2.36], [10.5, 9.01, 2.37], [9.52, 6.01, 2.44], [10.53, 4.01, 3.88], [8.52, 8.01, 3.89], [9.52, 1.0, 3.93], [11.54, 7.01, 3.94], [7.5, 5.01, 3.95], [12.53, 5.0, 5.49], [8.52, 3.01, 5.5], [11.52, 2.01, 5.5], [10.52, 9.02, 5.51], [9.52, 6.01, 5.54], [10.52, 4.01, 7.06], [9.52, 1.0, 7.08], [11.52, 7.02, 7.09], [8.52, 8.01, 7.09], [7.51, 5.02, 7.1], [12.55, 5.01, 8.64], [8.5, 3.01, 8.65], [5.51, 4.01, 8.66], [11.52, 2.01, 8.68], [9.52, 6.01, 8.71], [10.53, 4.01, 10.15], [9.55, 1.01, 10.23], [11.5, 7.0, 10.23], [8.51, 7.97, 10.3], [7.53, 5.06, 10.31], [5.51, 4.01, 11.72], [8.44, 2.94, 11.72], [12.62, 5.08, 11.73], [9.91, 5.64, 12.18], [11.08, 2.43, 12.24], [8.58, 7.74, 13.22], [7.44, 5.29, 13.22], [9.71, 0.46, 13.85], [11.3, 7.56, 13.86], [11.86, 4.56, 14.15], [9.15, 3.47, 14.16], [9.91, 5.63, 15.53], [11.12, 2.4, 15.52], [6.98, 4.46, 15.68], [9.04, 8.57, 15.68], [8.01, 1.51, 15.69], [11.98, 4.51, 17.19], [10.01, 0.52, 17.19], [11.02, 7.51, 17.2], [8.01, 6.52, 17.2], [9.04, 3.52, 17.2], [10.01, 5.52, 18.77], [11.02, 2.51, 18.77], [9.01, 8.52, 18.79], [8.01, 1.51, 18.79], [7.01, 4.51, 18.79], [6.01, 2.51, 20.34], [12.01, 4.52, 20.34], [10.02, 0.5, 20.34], [8.01, 6.52, 20.36], [9.02, 3.51, 20.36], [11.02, 2.51, 21.93], [9.98, 5.51, 21.93], [8.01, 1.52, 21.94], [9.01, 8.51, 21.94], [7.04, 4.52, 21.94], [6.01, 2.51, 23.44], [9.98, 0.46, 23.45], [12.05, 4.56, 23.45], [7.9, 6.63, 23.6], [9.12, 3.4, 23.6], [3.02, 1.5, 11.66]], "top_of_the_easiest_route_A": [[3.92, 2.61, 0.4], [5.11, -0.62, 0.41], [2.42, -0.07, 0.87], [6.6, 2.07, 0.87], [4.51, -4.01, 0.87], [4.86, 0.54, 24.97], [2.14, -0.53, 24.98], [2.71, -3.55, 25.26], [4.3, 3.55, 25.27], [6.58, -1.28, 25.9], [5.44, -3.73, 25.91], [8.94, 7.62, 0.4], [10.12, 4.39, 0.41], [7.43, 4.94, 0.87], [11.61, 7.08, 0.87], [9.52, 1.0, 0.87], [9.87, 5.56, 24.97], [7.15, 4.48, 24.98], [7.72, 1.46, 25.26], [9.31, 8.56, 25.27], [11.58, 3.73, 25.9], [10.45, 1.28, 25.91], [7.5, -0.05, 2.29], [6.52, -2.96, 2.29], [3.54, -2.0, 2.36], [5.48, 4.0, 2.37], [4.51, 1.0, 2.44], [5.52, -1.0, 3.89], [3.5, 3.0, 3.89], [4.51, -4.01, 3.93], [6.53, 2.0, 3.94], [2.49, 0.0, 3.94], [7.52, -0.01, 5.49], [3.51, -2.0, 5.5], [6.51, -3.0, 5.5], [5.51, 4.01, 5.51], [4.51, 1.0, 5.53], [5.51, -1.0, 7.07], [4.51, -4.01, 7.08], [6.51, 2.0, 7.09], [3.5, 3.0, 7.08], [2.5, 0.0, 7.1], [7.52, -0.01, 8.65], [3.49, -2.0, 8.65], [0.5, -1.0, 8.66], [6.51, -3.0, 8.7], [4.5, 1.0, 8.69], [5.49, -1.01, 10.19], [4.52, -4.0, 10.22], [6.49, 1.99, 10.22], [3.5, 2.96, 10.27], [2.52, 0.05, 10.29], [0.51, -1.0, 11.72], [3.42, -2.07, 11.74], [7.62, 0.02, 11.71], [4.65, 0.89, 11.91], [6.28, -2.83, 11.99], [3.51, 2.78, 13.25], [2.43, 0.27, 13.26], [4.63, -4.49, 13.78], [6.24, 2.6, 13.92], [6.88, -0.47, 14.2], [4.2, -1.56, 14.13], [4.89, 0.63, 15.51], [6.14, -2.63, 15.51], [1.97, -0.56, 15.68], [4.04, 3.58, 15.69], [3.0, -3.49, 15.7], [6.98, -0.5, 17.19], [5.0, -4.49, 17.2], [6.0, 2.5, 17.2], [3.0, 1.51, 17.2], [4.04, -1.49, 17.18], [5.0, 0.51, 18.76], [6.01, -2.5, 18.77], [4.0, 3.52, 18.79], [3.0, -3.5, 18.79], [2.01, -0.5, 18.79], [1.0, -2.5, 20.34], [7.0, -0.49, 20.34], [5.01, -4.51, 20.35], [3.0, 1.51, 20.37], [4.01, -1.5, 20.36], [6.01, -2.5, 21.93], [4.98, 0.5, 21.93], [3.0, -3.49, 21.94], [4.0, 3.5, 21.94], [2.03, -0.49, 21.94], [1.0, -2.5, 23.44], [4.97, -4.56, 23.45], [7.04, -0.45, 23.45], [2.9, 1.62, 23.6], [4.11, -1.61, 23.6], [12.52, 4.96, 2.28], [11.54, 2.05, 2.29], [8.55, 3.01, 2.36], [10.5, 9.01, 2.37], [9.52, 6.01, 2.44], [10.53, 4.01, 3.88], [8.51, 8.01, 3.89], [9.52, 1.0, 3.93], [11.54, 7.01, 3.94], [7.5, 5.01, 3.94], [12.53, 5.0, 5.49], [8.52, 3.0, 5.5], [11.52, 2.01, 5.5], [10.52, 9.02, 5.51], [9.52, 6.01, 5.53], [10.52, 4.01, 7.06], [9.52, 1.0, 7.08], [11.52, 7.01, 7.09], [8.52, 8.01, 7.09], [7.51, 5.02, 7.1], [12.54, 5.01, 8.64], [8.5, 3.01, 8.65], [5.51, 4.01, 8.65], [11.52, 2.01, 8.69], [9.51, 6.0, 8.71], [10.52, 4.01, 10.16], [9.54, 1.01, 10.23], [11.5, 7.01, 10.24], [8.5, 7.96, 10.3], [7.52, 5.06, 10.29], [5.5, 4.02, 11.72], [8.41, 2.94, 11.74], [12.6, 5.06, 11.74], [9.9, 5.65, 12.16], [11.08, 2.4, 12.22], [8.6, 7.73, 13.25], [7.45, 5.26, 13.25], [9.74, 0.45, 13.86], [11.35, 7.55, 13.83], [11.84, 4.58, 14.17], [9.16, 3.45, 14.17], [9.88, 5.64, 15.52], [11.14, 2.39, 15.52], [6.97, 4.46, 15.69], [9.07, 8.57, 15.69], [8.01, 1.51, 15.69], [11.98, 4.51, 17.19], [10.02, 0.52, 17.2], [11.02, 7.51, 17.2], [8.01, 6.52, 17.22], [9.04, 3.51, 17.2], [10.01, 5.52, 18.77], [11.02, 2.51, 18.76], [9.01, 8.53, 18.79], [8.01, 1.51, 18.79], [7.01, 4.51, 18.79], [6.01, 2.51, 20.35], [12.02, 4.52, 20.34], [10.02, 0.5, 20.35], [8.01, 6.52, 20.37], [9.02, 3.51, 20.37], [11.02, 2.51, 21.93], [9.99, 5.51, 21.93], [8.01, 1.52, 21.94], [9.01, 8.51, 21.94], [7.04, 4.52, 21.94], [6.01, 2.51, 23.44], [9.98, 0.46, 23.45], [12.05, 4.56, 23.45], [7.9, 6.63, 23.61], [9.12, 3.4, 23.6], [6.09, 0.08, 12.67]]}, "run_times": ["search for forms and paths on the learned potential PET-MAD, 14 runs (128 to 165 atoms): 1 to 815 s each on 8 vCPUs (AMD EPYC, AMD EPYC 9755, Intel Xeon).", "search for forms and paths on the learned potential PET-MAD (165 atoms): 6,222 s on 16 vCPUs (AMD EPYC 9755).", "force constants on the learned potential PET-MAD, from which DFT's optimiser starts, 12 runs (164 to 165 atoms): 48 to 183 s each on 8 vCPUs (AMD EPYC 9755).", "r²SCAN relaxations of forms, paths and saddles in the DFT code, 14 runs (164 to 165 atoms): 18 to 167 s each on one H100.", "r²SCAN single point, with a search for lower electronic states, in the DFT code, 17 runs (128 to 165 atoms): 36 to 59 s each on one H100.", "PBEsol stresses of the perfect crystal, for its lattice, in the DFT code (1 atoms): 4 s on 16 vCPUs (AMD EPYC).", "PBEsol single point, with a search for lower electronic states, in the DFT code, 6 runs (164 to 165 atoms): 28 to 34 s each on one H100.", "RPBE stresses of the perfect crystal, for its lattice, in the DFT code (1 atoms): 5 s on 16 vCPUs (AMD EPYC).", "RPBE single point, with a search for lower electronic states, in the DFT code, 6 runs (164 to 165 atoms): 31 to 40 s each on one H100.", "r²SCAN relaxations of forms, paths and saddles in the DFT code, 3 runs (128 to 129 atoms): 517 to 1,057 s each on 8 vCPUs (AMD EPYC 9755).", "PBEsol single point, with a search for lower electronic states, in the DFT code, 4 runs (128 to 129 atoms): 151 to 413 s each on 16 vCPUs (Intel Xeon).", "RPBE single point, with a search for lower electronic states, in the DFT code, 4 runs (128 to 129 atoms): 161 to 369 s each on 16 vCPUs (AMD EPYC, Intel Xeon).", "r²SCAN single point, with a search for lower electronic states, in the DFT code (128 atoms): 710 s on 16 vCPUs (Intel Xeon)."]}